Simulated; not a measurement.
{"formula": "Cs2UOI5", "space_group": "I4mm", "property": "relaxed structure and formation energy", "method": {"name": "r²SCAN+U (U = 1 eV on uranium)", "program": "dft", "known_error": "On oxides and halides of Ce and uranium in our tests, it missed measured formation enthalpies by 0.04 eV per atom on average."}, "notes": ["A learned potential took the relaxation's first steps, and DFT finished it. No distortion of lower symmetry was looked for, except any that an order of spins or orbitals brings, so the crystal may be unstable against one.", "The values with spin–orbit coupling rest on a further run, with no atom moved and the spins started along c. All the others leave it out.", "The hull is built from a list of measured and predicted phases of these elements, in the same method. Most of those were relaxed by a learned potential and then loosely by DFT, which in a few left the potential's cell as it was.", "The energies of the metals with a U, and of O₂, F₂ and Cl₂, each have a shift that is fitted to measured formation enthalpies.", "A label such as I1 counts that element's sites, in the structure's order.", "Our list of phases has no other structure of this formula, so none was compared.", "The moments on uranium are the spins alone, without the orbital moment, which opposes the spin and is usually as large or larger. The real moments on uranium, and their order, may be quite different, or they may vanish.", "Uranium has no stable isotope, so this crystal is radioactive.", "Its gap is called direct or indirect in the zone of the magnetic cell, which is twice as large as the crystal's primitive cell and folds its bands.", "The formation energy isn't corrected for spin–orbit coupling.", "In our tests on UO₂, CeO₂ and CeF₃, the gap in r²SCAN+U was about 1 to 3 eV too narrow (against the measured gaps in Chen and Kaltsoyannis, J. Phys. Chem. C 126, 11426, 2022; Lukens et al., Chemical Science, 2023; and Itoh et al., Journal of Luminescence, 2009).", "With spin–orbit coupling a gap in r²SCAN+U is usually too narrow, so it needn't be nearer the real one than the gap without.", "r²SCAN+U can choose the wrong magnetic order, or give one to a crystal that really has none."], "caution": "Some of these results are doubtful; see the notes after them.", "structure": {"cell": {"a": 8.645, "c": 11.22}, "sites": [["Cs", "4b", 0, 0.5, 0], ["U", "2a", 0, 0, 0.24], ["O", "2a", 0, 0, 0.0803], ["I", "2a", 0, 0, 0.5044], ["I", "8c", 0.2495, 0.2495, 0.2498]], "relaxed_in": "r²SCAN+U (U = 1 eV on uranium)", "before_relaxation": {"source": "a calculated one from the Alexandria database", "space_group": "I4mm", "cell": {"a": 8.715, "c": 11.467}, "sites": [["Cs", "4b", 0, 0.5, 0], ["U", "2a", 0, 0, 0.2416], ["O", "2a", 0, 0, 0.0827], ["I", "2a", 0, 0, 0.502], ["I", "8c", 0.2472, 0.2472, 0.2497]]}}, "values": {"formation_energy_eV_per_atom": -1.702, "energy_above_hull_meV_per_atom": 64, "band_gap_eV": 1.82, "gap_is_direct": false, "least_direct_gap_eV": 1.83, "density_g_per_cm3": 4.57, "volume_Å3_per_atom": 46.58, "magnetic_order": "antiferromagnetic", "kind_of_order_is_decided_in_this_method": true, "net_moment_μB_per_formula_unit": 0.0, "band_gap_with_spin_orbit_eV": 1.49, "dimensions_of_bonding": 3, "is_polar": true, "nearest_neighbours_Å": {"U–O": 1.79, "U–I": 2.97, "Cs–I": 4.15}, "neighbours": {"Cs": "10 I (8 at 4.15 and 2 at 4.32 Å)", "U": "1 O at 1.79 Å and 5 I (1 at 2.97 and 4 at 3.05 Å) [UOI₅ octahedron, uneven bonds]", "O": "1 U at 1.79 Å", "I1": "1 U at 2.97 Å and 4 Cs at 4.32 Å", "I2": "1 U at 3.05 Å and 4 Cs at 4.15 Å"}, "shortest_distances_of_other_pairs_Å": {"Cs–O": 4.42}, "lowest_mixture_of_other_formulas": [{"formula": "Cs2UI6", "space_group": "Fm-3m", "share_of_atoms": 0.5, "formation_energy_eV_per_atom": -1.478, "structure_is_by_analogy": true}, {"formula": "CsI3", "space_group": "Pnma", "share_of_atoms": 0.222, "formation_energy_eV_per_atom": -0.958, "structure_is_from": "the Materials Project"}, {"formula": "UO2", "space_group": "Cmce", "share_of_atoms": 0.167, "formation_energy_eV_per_atom": -3.696, "structure_is_from": "our own calculations"}, {"formula": "CsI", "space_group": "Pm-3m", "share_of_atoms": 0.111, "formation_energy_eV_per_atom": -1.78, "structure_is_from": "the Materials Project"}], "energy_above_that_mixture_meV_per_atom": 64}, "notes_on_the_results": {"notes": ["The formation energy is relative to bcc Cs, uranium's fitted energy, O₂'s fitted energy and solid I₂.", "The spins lie 8.3 Å or more apart and hardly couple, so they would be paramagnetic at all but the lowest temperatures.", "Occupations of the f shells' natural orbitals, out of 1 for each spin, with U = 1 eV on uranium: U, majority 1.00, 0.42, 0.21 × 2, 0.08 × 2, 0.03 and minority 0.30, 0.15 × 2, 0.06 × 2, 0.03, 0.00. These 5f orbitals are found without spin–orbit coupling, which would mix them, so the real states are combinations of them.", "The electrons with a U may settle in several states, and this is the lowest that a search found in this cell."]}, "run_times": {"relaxation_and_ground_state": ["The learned potential PET-OMat, first guess at the structure, which DFT may not use (9 atoms): 12 s on 4 vCPUs (Intel Xeon).", "r²SCAN+U single point, 9 runs: from 29 s (9 atoms, 3×3×3 k-mesh, light settings) to 2.5 min (18 atoms, 16 k-points, spin-polarised, light settings) on 4 vCPUs (Intel Xeon), summing to 10 min.", "r²SCAN+U search for the lowest filling of the orbitals, 2 runs (spin-polarised, light settings): 28 s (9 atoms, 2×2×2 k-mesh) and 38 s (18 atoms, 4 k-points) on 4 vCPUs (Intel Xeon).", "r²SCAN+U relaxation (9 atoms, 3×3×3 k-mesh, spin-polarised, 9 steps): 5.8 min on 4 vCPUs (Intel Xeon).", "r²SCAN+U relaxation, 3 runs (spin-polarised, 2 steps): from 64 s (9 atoms, 5×5×5 k-mesh) to 2.8 min (18 atoms, 64 k-points) on 16 vCPUs (Intel Xeon), summing to 5.0 min.", "r²SCAN+U single point with band energies, 3 runs (18 atoms, spin-polarised): from 72 s (8 k-points, bands at 11 k-points) to 5.0 min (64 k-points, bands at 29 k-points) on 16 vCPUs (Intel Xeon), summing to 10 min.", "r²SCAN+U+SOC single point with band energies (18 atoms, 8 k-points, bands at 11 k-points): 6.9 min on 16 vCPUs (Intel Xeon).", "r²SCAN+U+SOC single point with band energies (18 atoms, 8 k-points, with a search for the band edges over many further k-points): 43 min on 32 vCPUs (Intel Xeon).", "Together these used 30 vCPU-hours."]}}